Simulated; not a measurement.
{"formula": "Mn2AlO6", "space_group": "P-31m", "property": "electric field gradients and quadrupole couplings", "method": {"name": "r²SCAN+U (U = 1.7 eV on Mn)", "program": "dft", "known_error": "In our tests on 74 crystals, none a known magnet or with a U, 83 quadrupole couplings lay typically 10% from the measured ones, but small ones can be far off, and in four salts with nearly degenerate d orbitals Fe's Mössbauer splittings were mostly 1.6 to 3 times too large."}, "notes": ["The gradients are for atoms at rest. Vzz is the tensor's principal value of largest size. A coupling is the size of eQVzz/h, for the isotope's tabulated quadrupole moment Q (Stone, IAEA, INDC(NDS)-0833, 2021).", "The gradients are those of the magnetic state, whose order, uneven filling of the orbitals or slight distortion can give a site a gradient or an asymmetry that the structure's symmetry forbids. Where it makes a site's atoms differ, the largest is given. An NQR line leaves out the hyperfine field of that order, which would split it.", "The remaining notes are on the crystal's structure and ground state.", "r²SCAN+U can choose the wrong magnetic order, or give one to a crystal that really has none."], "caution": "Some of these results are doubtful; see the notes after them.", "structure": {"cell": {"a": 4.767, "c": 4.139}, "sites": [["Mn", "2c", "1/3", "2/3", 0], ["Al", "1b", 0, 0, 0.5], ["O", "6k", 0.3383, 0, 0.2451]], "relaxed_in": "r²SCAN+U (U = 1.7 eV on Mn)", "starting_structure": "a calculated one from the Alexandria database"}, "values": {"sites": {"Mn": {"Vzz_1e21_V_per_m2": 0.83, "asymmetry": 0.0, "isotope": "55Mn", "quadrupole_coupling_size_MHz": 6.62, "highest_NQR_line_MHz": 1.99}, "Al": {"Vzz_1e21_V_per_m2": 0.06, "asymmetry": 0.0, "Vzz_axis": "along c", "isotope": "27Al", "quadrupole_coupling_size_MHz": 0.203, "highest_NQR_line_MHz": 0.061}, "O": {"Vzz_1e21_V_per_m2": -5.85, "asymmetry": 0.26, "isotope": "17O", "quadrupole_coupling_size_MHz": 3.62, "highest_NQR_line_MHz": 1.07}}}, "ground_state": {"method": "r²SCAN+U", "program": "dft", "energy_above_hull_meV_per_atom": 111, "magnetic_order": "ferromagnetic"}, "notes_on_the_results": {"notes": ["By Löwdin's projections, Al's p orbital along the axis of Vzz holds 0.43 electrons, and the two across it 0.43 each on average. These counts move charge from anions to cations, so they compare only between sites with like neighbours, and to about 0.03 electron. In our tests an imbalance of under 0.2 electron followed the gradient poorly.", "At Mn and O, a coarser mesh of k-points may change the gradient by up to a quarter, or by 0.04 × 10²¹ V/m² where it is small.", "The remaining notes are on the crystal's structure and ground state.", "The Mn ions lie on a symmetry axis and, by a rough count from the net moment, may have their d level partly filled. Uniform strains that split it led to no clearly lower state, but no run started from a Jahn–Teller distortion that alternates from ion to ion. So r²SCAN+U could have missed a gap that needs such a distortion, or an order of the orbitals or charges.", "The electrons with a U may settle in several states, and this is the lowest that a search found in this cell.", "The crystal comes out as a metal with its U, which suits insulators: a U favours moments, and an order of charges or orbitals that would open a gap can be missed."]}, "run_times": {"this_property": ["r²SCAN+U single point with electric field gradients, 2 runs (9 atoms, spin-polarised): 26 s (2,592 k-points) and 38 s (5,780 k-points) on 16 vCPUs (AMD EPYC).", "r²SCAN+U single point (9 atoms, 1,200 k-points, spin-polarised): 20 s on 16 vCPUs (Intel Xeon).", "Together these used 22 vCPU-minutes."]}}